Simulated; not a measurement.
{"formula": "La6CoIrPt2", "space_group": "R3", "property": "orbital make-up of the electronic states", "method": {"name": "r²SCAN, with Löwdin's projections of the states", "program": "our DFT code", "known_error": "In our tests on 61 crystals, our DFT code and VASP agreed within 0.05 eV on a centre and 1 point on a share nine times in ten, but another choice of orbitals often changes a share by 10 to 60% of itself, and typically moves a centre by 0.1 eV, or by 0.3 for an early metal's d and 0.7 for a metal's p."}, "notes": ["Our DFT code projects the states on free atoms' orbitals, made orthogonal by Löwdin's method, and our own script averages over energy, so counts and shares are approximate.", "A shell's centre is the mean energy of the middle 80% of its filled states, over all its element's atoms, and its marks are the means around their 10% and 90% points. Its count includes its share of the bonds, so a formally empty shell has one too.", "Energies are from the Fermi level, and states are counted down to −12 eV, or −17 for La 5d. A shell may have gaps between its marks, so its centre is a mean and needn't be a level. Weight in a distant band can pull a mark far out, and the centre too.", "Densities of states are of both spins, and are converged to about 5%, except beside narrow peaks and in dips. Those at the Fermi level are averaged over about 0.1 eV, so beside a steep edge they take in its tail.", "The rest of the states lies in shells that aren't named, such as most elements' outer s, or in no orbital, as between the atoms. Most metals' empty p shells aren't projected on, so their neighbours' counts and shares take in part of that weight.", "The d shell of La is wide enough to take in part of the neighbours' states, so its weight in the filled states and at the Fermi level can be too high.", "The f shell of La is empty in the free atom, so its count is mixed in from other states, and its weight in the filled states and at the Fermi level depends much on the projection.", "These states are calculated without spin–orbit coupling, which would split Ir 5d and Pt 5d.", "The remaining notes are on the crystal's structure and ground state.", "r²SCAN puts the magnetic metals Cr, Fe and Co too low in energy beside many of their compounds, so one that has been made can seem unstable, most of all where that element is among its competing phases."], "values": {"filled_shells": {"La 5d": {"electrons_per_atom": 2.1, "centre_eV": -2.18, "lower_mark_eV": -4.0, "upper_mark_eV": -0.3}, "La 4f": {"electrons_per_atom": 0.2, "centre_eV": -2.06, "lower_mark_eV": -3.8, "upper_mark_eV": -0.3}, "Co 3d": {"electrons_per_atom": 8.0, "centre_eV": -1.46, "lower_mark_eV": -1.7, "upper_mark_eV": -1.1}, "Ir 5d": {"electrons_per_atom": 8.0, "centre_eV": -2.74, "lower_mark_eV": -3.4, "upper_mark_eV": -2.1}, "Pt 5d": {"electrons_per_atom": 8.9, "centre_eV": -3.73, "lower_mark_eV": -4.1, "upper_mark_eV": -3.1}}, "states_at_the_fermi_level_per_eV_per_atom": 0.69, "mean_states_per_eV_per_atom_in_ranges_from_the_fermi_level": {"−1.5 to 0 eV": 0.82, "−0.3 to 0 eV": 0.63, "0 to 0.3 eV": 0.78, "0 to 1.5 eV": 1.27}, "shares_at_the_fermi_level_percent": {"La 5d": 61, "La 4f": 6, "Co 3d": 4, "Pt 5d": 2, "Ir 5d": 2, "the rest": 24}, "states_at_the_fermi_level_per_eV_per_atom_of_its_element": {"La 5d": 0.71, "La 4f": 0.072, "Co 3d": 0.31, "Ir 5d": 0.14, "Pt 5d": 0.073}}, "structure": {"cell": {"a": 7.273, "c": 19.973}, "sites": [["La", "9b", -0.0015, 0.357, 0], ["La", "9b", 0.0296, 0.6842, 0.8349], ["Co", "3a", 0, 0, 0.2583], ["Ir", "3a", 0, 0, 0.7569], ["Pt", "3a", 0, 0, 0.0722], ["Pt", "3a", 0, 0, 0.5736]], "relaxed_in": "r²SCAN", "starting_structure": "a calculated one from the Alexandria database"}, "ground_state": {"method": "r²SCAN", "program": "our DFT code", "energy_above_hull_meV_per_atom": 100, "magnetic_order": "none"}, "notes_on_the_results": {"notes": ["Within 1.5 eV of the Fermi level the density of states, per eV and atom and averaged over about 0.1 eV, is highest (2.59) at the lower end of that range. Within 1.5 eV of the Fermi level it is lowest (0.43) at −0.30 eV."]}, "run_times": {"this_property": ["Our DFT code, r²SCAN single point with density of states (10 atoms, 6×6×6 k-mesh, 11×11×11 k-mesh for the density of states): 1.7 min on 16 vCPUs (AMD EPYC)."]}}